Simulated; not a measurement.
{"formula": "Ag2SO3", "space_group": "P2_1/c", "property": "quasiparticle band gap", "method": {"name": "G₀W₀ from r²SCAN with the DFT code's correction for the incomplete basis, without phonons or spin–orbit coupling, but for the values that name the coupling", "program": "The DFT code, with the basis correction from", "known_error": "In our tests on 29 compounds of Ag, G₀W₀ from r²SCAN with the basis correction and the self-energy's diagonal alone missed 16 measured band gaps by 0.2 eV on average (by 7% in the median) and by 0.4 at worst, and was too wide in 4 and too narrow in 12. It lay from 0.27 eV below to 0.70 eV above the 13 measured optical gaps, which excitons can lower, and differed from them by 9% in the median. Spin–orbit coupling was included in those tests."}, "notes": ["For the gap with spin–orbit coupling, each band edge is moved as the coupling moves it in r²SCAN.", "Excitons absorb light below this gap: by some tens of meV in a covalent semiconductor, by up to several tenths of an eV in an oxide, and by 1 to 4 eV where molecular ions or separate groups, such as NO₂⁻ or VO₄³⁻, hold them.", "Coordinates of k are in the reciprocal axes of the conventional cell."], "values": {"band_gap_eV": 4.11, "gap_type": "indirect, but nearly direct", "valence_top_at": "near k = (0.21, 0, −0.17)", "conduction_bottom_at": "near k = (0.16, 0.15, 0.02)", "least_direct_gap_eV": 4.15, "least_direct_gap_at": "near k = (0.18, 0, −0.08)", "numerical_error_eV": 0.25, "quasiparticle_weight_at_valence_top": 0.77, "quasiparticle_weight_at_conduction_bottom": 0.8, "gap_between_the_same_states_in_r²SCAN_eV": 2.54, "gap_between_the_same_states_with_bare_exchange_eV": 10.6, "band_gap_with_spin_orbit_eV": 4.09, "least_direct_gap_with_spin_orbit_eV": 4.13}, "measured": ["Measured: optical gap 3.31 eV (powder, UV-vis diffuse reflectance)."], "structure": {"cell": {"a": 4.603, "b": 8.01, "c": 10.276, "beta": 111.88}, "sites": [["Ag", "4e", 0.069, 0.0217, 0.2027], ["Ag", "4e", 0.3652, 0.1129, 0.5641], ["S", "4e", 0.313, 0.7076, 0.6201], ["O", "4e", 0.1644, 0.6238, 0.1281], ["O", "4e", 0.3086, 0.6944, 0.4721], ["O", "4e", 0.3462, 0.2196, 0.784]], "relaxed_in": "r²SCAN", "starting_structure": "a measured one from the Crystallography Open Database"}, "ground_state": {"method": "r²SCAN", "program": "dft", "energy_above_hull_meV_per_atom": 97, "band_gap_eV": 2.54, "magnetic_order": "none"}, "notes_on_the_results": {"notes": ["At their nearest, the two edges' k-points lie 0.17 Å⁻¹ apart.", "Other k-points, in another valley or along a flat band, lie so near an edge in energy that whether the gap is direct is too close to tell. Taken at face value, the conduction band is 0.04 eV higher at Γ than at a point near k = (0.16, 0.15, 0.02).", "On 16 k-points, with the screening and the empty bands cut off at 100 eV, G₀W₀'s gap is an unconverged 3.69 eV between the final edge states. Extrapolating the mesh, from 6 and 16 points, changes that by −0.01 eV. The DFT code's own correction for the incomplete basis, taken from two further runs on that finer mesh, one without it and one with it and with the program's own choice of bands and screening cutoff, changes it by +0.43 eV. An edge lies between the mesh's points, where the correction is interpolated. The numerical error is about ±0.25 eV, mostly from the basis. The basis's share of that error isn't measured for this crystal, but is taken as 40% of the correction, and at least 0.25 eV.", "The compact d levels of Ag converge very slowly with the basis in GW, so where they form a band edge, the gap rests on the DFT code's correction for that basis, and may be off by a few tenths of an eV.", "Spin–orbit coupling changes r²SCAN's gap by under 0.02 eV.", "As is usual, this G₀W₀ takes only the self-energy's diagonal, and linearises the quasiparticle equation. The weights Z are from the runs without the basis correction.", "The DFT code gives the quasiparticle levels and their correction for the basis, and our own scripts extrapolate them in k-points and interpolate them onto a denser mesh of k-points."]}, "run_times": {"this_property": ["G₀W₀@r²SCAN quasiparticle energies with their ground state (24 atoms, 6 k-points, 922 bands, 100 eV screening cutoff): 40 s on 4 vCPUs (AMD EPYC).", "G₀W₀@r²SCAN quasiparticle energies with their ground state (24 atoms, 16 k-points, 922 bands, 100 eV screening cutoff): 22 s on 16 vCPUs (AMD EPYC).", "r²SCAN single point with band energies, 2 runs (24 atoms, 36 k-points): 15 s (bands at 4 k-points) and 16 s (bands at 5 k-points) on 4 vCPUs (AMD EPYC).", "G₀W₀@r²SCAN quasiparticle energies without the basis correction, with their ground state (24 atoms, 16 k-points, 922 bands, 100 eV screening cutoff): 4.5 min on 4 vCPUs (Intel Xeon).", "G₀W₀@r²SCAN quasiparticle energies with the basis correction, with their ground state (24 atoms, 16 k-points, 601 bands, 101 eV screening cutoff): 4.2 min on 4 vCPUs (Intel Xeon).", "r²SCAN+SOC single point with band energies (24 atoms, 36 k-points, with a search for the band edges over many further k-points): 27 s on 16 vCPUs (AMD EPYC).", "Together these used 53 vCPU-minutes."]}}